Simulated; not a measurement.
{"formula": "CePtCl6", "space_group": "C2/m", "property": "a calculation that gave no result", "of": {"calculation": "the study of a defect", "settings": {"put": "vacancy", "on": "Ce", "light": true}}, "method": {"name": "the study of a defect, for the crystal as relaxed in r²SCAN+rVV10", "program": "VASP 6.6.1"}, "notes": ["The remaining notes are on the crystal's structure and ground state.", "With spin–orbit coupling a gap in r²SCAN+rVV10 is usually too narrow, so it needn't be nearer the real one than the gap without."], "caution": "The crystal's structure or ground state is in some doubt; see the notes after the results.", "structure": {"cell": {"a": 6.724, "b": 10.458, "c": 7.293, "beta": 121.85}, "sites": [["Ce", "2a", 0, 0, 0], ["Pt", "2c", 0, 0, 0.5], ["Cl", "4i", 0.4415, 0, 0.2243], ["Cl", "8j", 0.0152, 0.1648, 0.7204]], "relaxed_in": "r²SCAN+rVV10", "starting_structure": "a calculated one from the Alexandria database"}, "ground_state": {"method": "r²SCAN+rVV10", "program": "our DFT code", "energy_above_hull_meV_per_atom": 122, "magnetic_order": "none"}, "notes_on_the_results": {"notes": ["Its levels aren't settled, since at a charge of −4 a run didn't finish or didn't settle, and at a charge of −2 the whole cell rearranged. Started from the same rearrangement, the perfect supercell gains nothing that matters in PBEsol, so the rearrangement is the defect's own, and reaches too far for this cell.", "The remaining notes are on the crystal's structure and ground state.", "In our tests on compounds of Rh, Ir, Pd, Pt or Au with oxygen or a halogen, so narrow a gap in r²SCAN+rVV10 was typically 45 to 65% narrower than HSE06's, which may itself be too wide."]}, "run_times": {"this_calculation": ["Our DFT code, r²SCAN single point, 2 runs (8 atoms): 8 s (48 k-points) and 15 s (180 k-points) on 4 vCPUs (Intel Xeon).", "Our DFT code, r²SCAN single point with band energies (8 atoms, 96 k-points, bands at 194 k-points): 10 s on 16 vCPUs (Intel Xeon).", "Our DFT code, r²SCAN single point with band energies, 3 runs (8 atoms): from 8 s (84 k-points, bands at 4 k-points) to 16 s (96 k-points, bands at 75 k-points) on 4 vCPUs (Intel Xeon), summing to 39 s.", "Our DFT code, HSE06 single point with band energies (8 atoms, 84 k-points, bands at 5 k-points): 2.9 min on 16 vCPUs (Intel Xeon).", "Our DFT code, r²SCAN DFPT Γ-point phonons, permittivity and Born charges with their ground state (8 atoms, 180 k-points, 6×6×6 k-mesh for the field's response in a reduced basis, 800-point k-mesh for the sum of the electric susceptibility): 11 min on 16 vCPUs (Intel Xeon).", "pydefect, finite-size charge corrections, 5 runs: 2 to 3 s each on 4 vCPUs, summing to 12 s."]}}